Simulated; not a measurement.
{"formula": "Mg2ZnSe2S", "space_group": "Cmc2_1", "property": "electronic permittivity and Born charges", "method": {"name": "HSE06 perturbation theory, with the ions held, on the structure from r²SCAN", "program": "dft", "known_error": "In our tests of HSE06 on 19 crystals without moments, the electronic permittivity was typically 2% from the measured one, and at worst 35% too low."}, "notes": ["Those differ slightly, which adds to the error of any difference between the runs, and can by itself fail a check.", "The indices and the reflectance, at normal incidence, hold well below the gap and above the vibrations, and the polarisability is by Clausius and Mossotti's relation. A single permittivity is a mean over directions, and the single index and the reflectance follow from the mean electronic permittivity. The principal indices are listed lowest first, and the birefringence is their spread.", "Tensors have x along a and y in the plane of a and b, and a Born tensor is that of the atom at its site's listed position, with a row for each direction of the field.", "The structure's stability wasn't tested in HSE06.", "The remaining notes are on the crystal's structure and ground state.", "The gap in r²SCAN is typically 20 to 30% too narrow, by our tests."], "caution": "Some of these results are doubtful; see the notes after them.", "values": {"electronic_permittivity": 4.55, "refractive_index": 2.13, "principal_refractive_indices": [2.122, 2.132, 2.147], "birefringence": 0.025, "reflectance_below_the_gap": 0.131, "electronic_polarisability_Å3_per_formula_unit": 18.5, "electronic_permittivity_tensor": [[4.54, 0, 0], [0, 4.5, 0], [0, 0, 4.61]], "born_charges_e": [{"site": "Mg", "mean": 1.95, "tensor": [[1.9, 0.11, 0.07], [-0.06, 1.92, -0.04], [-0.06, 0.04, 2.02]]}, {"site": "Zn", "mean": 2.01, "tensor": [[2.04, 0, 0], [0, 1.95, -0.1], [0, 0.08, 2.04]]}, {"site": "Se", "mean": -1.91, "tensor": [[-1.97, 0.06, -0.09], [0.07, -1.86, 0.06], [-0.03, 0.02, -1.92]]}, {"site": "S", "mean": -2.07, "tensor": [[-1.91, 0, 0], [0, -2.07, 0.15], [0, 0.05, -2.23]]}]}, "structure": {"cell": {"a": 12.335, "b": 7.063, "c": 6.575}, "sites": [["Mg", "8b", 0.1598, 0.1744, 0], ["Zn", "4a", 0, 0.3483, 0.4813], ["Se", "8b", 0.1596, 0.1752, 0.6086], ["S", "4a", 0, 0.3472, 0.1233]], "relaxed_in": "r²SCAN", "starting_structure": "a calculated one from the Alexandria database"}, "ground_state": {"method": "r²SCAN", "program": "dft", "energy_above_hull_meV_per_atom": 30, "magnetic_order": "none"}, "notes_on_the_results": {"notes": ["The field's k-mesh was a little too coarse. So HSE06's response is corrected by two thirds of the change that r²SCAN shows from that mesh to a converged one, since HSE06's electronic permittivity changed by about that share in our tests. Uncorrected, the mean electronic permittivity is 4.53."]}, "run_times": {"this_property": ["HSE06 single point (12 atoms, 8 k-points): 16 s on 16 vCPUs (AMD EPYC).", "HSE06 DFPT permittivity and Born charges with their ground state (12 atoms, 8 k-points): 6.4 min on 16 vCPUs (AMD EPYC).", "HSE06 DFPT permittivity and Born charges with their ground state (12 atoms, 36 k-points): 14 min on 32 vCPUs (AMD EPYC).", "r²SCAN DFPT permittivity and Born charges with their ground state (12 atoms, 8 k-points): 93 s on 4 vCPUs (AMD EPYC).", "r²SCAN DFPT permittivity and Born charges with their ground state (12 atoms, 36 k-points): 87 s on 16 vCPUs (AMD EPYC).", "r²SCAN DFPT permittivity and Born charges with their ground state (12 atoms, 36 k-points, further k-points of its own for the field's response): 16 s on 16 vCPUs (AMD EPYC).", "Together these used 9.6 vCPU-hours."]}}